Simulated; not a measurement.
{"formula": "ZrCo3Ge2", "space_group": "C2/m", "property": "Bader charges", "method": {"name": "r²SCAN, with Bader's analysis of the density", "program": "our DFT code", "known_error": "In our tests on over 100 crystals, our DFT code's and VASP's mean charges of an element differed by 0.01 e in the median, and by about 0.3 e at most, in perchlorates, where our DFT code's match a calculation with all the electrons."}, "notes": ["Sites are numbered by element in the order of the structure's list, and are given only where an element's atoms differ by 0.05 e or more.", "A Bader charge is not an oxidation state: in a salt it's usually smaller, and in an alloy it also counts how the atoms share the space.", "Our own script averages the atoms' charges, and gives any maximum of the density on a bond between two like atoms of a non-metal or metalloid to those atoms.", "Electrons between the atoms, as in an electride, count as an atom's unless the density has a maximum there.", "The remaining notes are on the crystal's structure and ground state.", "r²SCAN puts the magnetic metals Cr, Fe and Co too low in energy beside many of their compounds, so one that has been made can seem unstable, most of all where that element is among its competing phases.", "r²SCAN can give a metal moments that are too large, or that the real one lacks, and can choose the wrong order."], "caution": "The crystal's structure or ground state is in some doubt; see the notes after the results.", "structure": {"cell": {"a": 15.304, "b": 3.793, "c": 9.079, "beta": 108.68}, "sites": [["Zr", "2a", 0, 0, 0], ["Zr", "4i", 0.1511, 0, 0.6924], ["Co", "2d", 0, 0.5, 0.5], ["Co", "4i", 0.0432, 0, 0.3336], ["Co", "4i", 0.2106, 0, 0.394], ["Co", "4i", 0.3179, 0, 0.0193], ["Co", "4i", 0.3815, 0, 0.811], ["Ge", "4i", 0.2035, 0, 0.1378], ["Ge", "4i", 0.3606, 0, 0.5433], ["Ge", "4i", 0.4594, 0, 0.2136]], "relaxed_in": "r²SCAN", "starting_structure": "a calculated one from the Alexandria database"}, "values": {"mean_charges_e": {"Zr": 1.67, "Co": -0.25, "Ge": -0.45}, "charges_of_unlike_sites_e": {"Ge1": -0.43, "Ge2": -0.35, "Ge3": -0.59}, "mean_basin_volumes_Å3": {"Zr": 14.1, "Co": 12.6, "Ge": 15.6}}, "ground_state": {"method": "r²SCAN", "program": "our DFT code", "energy_above_hull_meV_per_atom": 71, "magnetic_order": "antiferromagnetic", "kind_of_order_is_decided_in_this_method": false}, "notes_on_the_results": {"notes": ["The remaining notes are on the crystal's structure and ground state.", "The magnetic order is undecided, since the lowest states are too close to rank with confidence."]}, "run_times": {"this_property": ["Our DFT code, r²SCAN single point with Bader charges (36 atoms, 216 k-points, spin-polarised): 18 min on 16 vCPUs (Intel Xeon)."]}}